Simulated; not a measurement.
{"formula": "C14H17NO5", "space_group": "P2_1", "property": "electric field gradients and quadrupole couplings", "method": {"name": "r²SCAN+rVV10", "program": "dft", "known_error": "In our tests on 74 crystals, 83 quadrupole couplings of various elements lay typically 10% from the measured ones, and within 25% four times in five, though small ones can be far off."}, "notes": ["The gradients are for atoms at rest. Vzz is the tensor's principal value of largest size. A coupling is the size of eQVzz/h, for the isotope's tabulated quadrupole moment Q (Stone, IAEA, INDC(NDS)-0833, 2021). A site's number counts its element's sites in the structure's order.", "Our tests had no ²H, and no ¹⁴N in a molecule. Where water or a CH₃, NH₃ or NH₄ group turns, a measured coupling is an average, and can be far smaller.", "The remaining notes are on the crystal's structure and ground state.", "In a crystal of molecules, the gap in r²SCAN+rVV10 was typically 35 to 45% narrower than by G₀W₀ in our tests."], "caution": "Some of these results are doubtful; see the notes after them.", "values": {"sites": {"C1": {"Vzz_1e21_V_per_m2": 4.07, "asymmetry": 0.3}, "C2": {"Vzz_1e21_V_per_m2": 2.72, "asymmetry": 0.2}, "C3": {"Vzz_1e21_V_per_m2": 3.16, "asymmetry": 0.07}, "C4": {"Vzz_1e21_V_per_m2": -1.5, "asymmetry": 0.71}, "C5": {"Vzz_1e21_V_per_m2": 2.35, "asymmetry": 0.61}, "C6": {"Vzz_1e21_V_per_m2": 3.09, "asymmetry": 0.08}, "C7": {"Vzz_1e21_V_per_m2": 2.76, "asymmetry": 0.27}, "C8": {"Vzz_1e21_V_per_m2": 3.21, "asymmetry": 0.05}, "C9": {"Vzz_1e21_V_per_m2": 1.1, "asymmetry": 0.21}, "C10": {"Vzz_1e21_V_per_m2": -0.76, "asymmetry": 0.5}, "C11": {"Vzz_1e21_V_per_m2": 5.14, "asymmetry": 0.1}, "C12": {"Vzz_1e21_V_per_m2": -0.66, "asymmetry": 0.99}, "C13": {"Vzz_1e21_V_per_m2": 3.3, "asymmetry": 0.95}, "C14": {"Vzz_1e21_V_per_m2": 5.38, "asymmetry": 0.09}, "H1": {"Vzz_1e21_V_per_m2": 2.73, "asymmetry": 0.06, "isotope": "2H", "quadrupole_coupling_size_MHz": 0.188, "highest_NQR_line_MHz": 0.144}, "H2": {"Vzz_1e21_V_per_m2": 2.65, "asymmetry": 0.1, "isotope": "2H", "quadrupole_coupling_size_MHz": 0.183, "highest_NQR_line_MHz": 0.142}, "H3": {"Vzz_1e21_V_per_m2": 2.88, "asymmetry": 0.07, "isotope": "2H", "quadrupole_coupling_size_MHz": 0.199, "highest_NQR_line_MHz": 0.153}, "H4": {"Vzz_1e21_V_per_m2": 2.86, "asymmetry": 0.06, "isotope": "2H", "quadrupole_coupling_size_MHz": 0.197, "highest_NQR_line_MHz": 0.151}, "H5": {"Vzz_1e21_V_per_m2": 2.66, "asymmetry": 0.01, "isotope": "2H", "quadrupole_coupling_size_MHz": 0.184, "highest_NQR_line_MHz": 0.139}, "H6": {"Vzz_1e21_V_per_m2": 2.83, "asymmetry": 0.05, "isotope": "2H", "quadrupole_coupling_size_MHz": 0.195, "highest_NQR_line_MHz": 0.149}, "H7": {"Vzz_1e21_V_per_m2": 2.87, "asymmetry": 0.02, "isotope": "2H", "quadrupole_coupling_size_MHz": 0.198, "highest_NQR_line_MHz": 0.15}, "H8": {"Vzz_1e21_V_per_m2": 2.84, "asymmetry": 0.04, "isotope": "2H", "quadrupole_coupling_size_MHz": 0.196, "highest_NQR_line_MHz": 0.149}, "H9": {"Vzz_1e21_V_per_m2": 2.9, "asymmetry": 0.07, "isotope": "2H", "quadrupole_coupling_size_MHz": 0.2, "highest_NQR_line_MHz": 0.154}, "H10": {"Vzz_1e21_V_per_m2": 2.88, "asymmetry": 0.06, "isotope": "2H", "quadrupole_coupling_size_MHz": 0.199, "highest_NQR_line_MHz": 0.152}, "H11": {"Vzz_1e21_V_per_m2": 2.86, "asymmetry": 0.04, "isotope": "2H", "quadrupole_coupling_size_MHz": 0.197, "highest_NQR_line_MHz": 0.15}, "H12": {"Vzz_1e21_V_per_m2": 2.75, "asymmetry": 0.03, "isotope": "2H", "quadrupole_coupling_size_MHz": 0.19, "highest_NQR_line_MHz": 0.144}, "H13": {"Vzz_1e21_V_per_m2": 2.72, "asymmetry": 0.09, "isotope": "2H", "quadrupole_coupling_size_MHz": 0.188, "highest_NQR_line_MHz": 0.145}, "H14": {"Vzz_1e21_V_per_m2": 2.78, "asymmetry": 0.02, "isotope": "2H", "quadrupole_coupling_size_MHz": 0.192, "highest_NQR_line_MHz": 0.145}, "H15": {"Vzz_1e21_V_per_m2": 2.71, "asymmetry": 0.08, "isotope": "2H", "quadrupole_coupling_size_MHz": 0.187, "highest_NQR_line_MHz": 0.145}, "H16": {"Vzz_1e21_V_per_m2": 2.75, "asymmetry": 0.03, "isotope": "2H", "quadrupole_coupling_size_MHz": 0.19, "highest_NQR_line_MHz": 0.144}, "H17": {"Vzz_1e21_V_per_m2": 2.72, "asymmetry": 0.1, "isotope": "2H", "quadrupole_coupling_size_MHz": 0.188, "highest_NQR_line_MHz": 0.146}, "O1": {"Vzz_1e21_V_per_m2": -22.1, "asymmetry": 0.64, "isotope": "17O", "quadrupole_coupling_size_MHz": 13.7, "highest_NQR_line_MHz": 3.83}, "O2": {"Vzz_1e21_V_per_m2": -23.3, "asymmetry": 0.49, "isotope": "17O", "quadrupole_coupling_size_MHz": 14.4, "highest_NQR_line_MHz": 4.15}, "O3": {"Vzz_1e21_V_per_m2": -18.1, "asymmetry": 0.37, "isotope": "17O", "quadrupole_coupling_size_MHz": 11.2, "highest_NQR_line_MHz": 3.28}, "O4": {"Vzz_1e21_V_per_m2": 15.1, "asymmetry": 0.37, "isotope": "17O", "quadrupole_coupling_size_MHz": 9.36, "highest_NQR_line_MHz": 2.74}, "O5": {"Vzz_1e21_V_per_m2": -15.0, "asymmetry": 0.09, "isotope": "17O", "quadrupole_coupling_size_MHz": 9.27, "highest_NQR_line_MHz": 2.78}, "N": {"Vzz_1e21_V_per_m2": -3.23, "asymmetry": 0.11, "Vzz_axis": "at 61° to its shortest bond (to O)", "isotope": "14N", "quadrupole_coupling_size_MHz": 1.6, "highest_NQR_line_MHz": 1.24}}}, "structure": {"cell": {"a": 10.063, "b": 5.865, "c": 11.207, "beta": 97.32}, "sites": [["C", "2a", 0.0247, 0, 0.138], ["C", "2a", 0.1163, 0.8673, 0.3943], ["C", "2a", 0.1214, 0.8543, 0.5188], ["C", "2a", 0.1578, 0.0833, 0.2049], ["C", "2a", 0.1632, 0.0604, 0.34], ["C", "2a", 0.1737, 0.0342, 0.5908], ["C", "2a", 0.2151, 0.2401, 0.4137], ["C", "2a", 0.2212, 0.2272, 0.5379], ["C", "2a", 0.2591, 0.7072, 0.1393], ["C", "2a", 0.2758, 0.9647, 0.1515], ["C", "2a", 0.2938, 0.0772, 0.0294], ["C", "2a", 0.3924, 0.9676, 0.9573], ["C", "2a", 0.4047, 0.0131, 0.2363], ["C", "2a", 0.4604, 0.8036, 0.668], ["H", "2a", -0.0033, 0.8281, 0.1608], ["H", "2a", 0.0234, 0.0165, 0.0409], ["H", "2a", 0.0725, 0.7261, 0.3405], ["H", "2a", 0.0833, 0.7032, 0.5585], ["H", "2a", 0.1657, 0.2637, 0.1833], ["H", "2a", 0.1771, 0.0245, 0.6878], ["H", "2a", 0.1739, 0.662, 0.0736], ["H", "2a", 0.2442, 0.6346, 0.2261], ["H", "2a", 0.2512, 0.3921, 0.3732], ["H", "2a", 0.2624, 0.3677, 0.5935], ["H", "2a", 0.3479, 0.6266, 0.1124], ["H", "2a", 0.3516, 0.8058, 0.9204], ["H", "2a", 0.3678, 0.7339, 0.6932], ["H", "2a", 0.4094, 0.0788, 0.883], ["H", "2a", 0.4602, 0.9886, 0.6701], ["H", "2a", 0.4869, 0.929, 0.0133], ["H", "2a", 0.4765, 0.741, 0.5792], ["O", "2a", 0.0805, 0.8532, 0.8583], ["O", "2a", 0.1725, 0.5684, 0.7777], ["O", "2a", 0.232, 0.247, -0.0051], ["O", "2a", 0.4281, 0.2364, 0.2444], ["O", "2a", 0.4751, 0.8693, 0.2893], ["N", "2a", 0.0852, 0.651, 0.83]], "relaxed_in": "r²SCAN+rVV10", "starting_structure": "a measured one from the Crystallography Open Database"}, "ground_state": {"method": "r²SCAN+rVV10", "program": "dft", "energy_above_hull_meV_per_atom": 269, "magnetic_order": "none"}, "notes_on_the_results": {"notes": ["Among the atoms of N, Vzz lies along 2 different directions.", "By Löwdin's projections, N's p orbital along the axis of Vzz holds 1.14 electrons, and the two across it 1.04 each on average. These counts move charge from anions to cations, so they compare only between sites with like neighbours, and to about 0.03 electron. In our tests an imbalance of under 0.2 electron followed the gradient poorly.", "Where the asymmetry is near 1, Vzz's sign and axis say little.", "The remaining notes are on the crystal's structure and ground state.", "Its volume ends 5% smaller than in the measured structure from which it began. The calculation leaves out thermal and zero-point expansion."]}, "run_times": {"this_property": ["r²SCAN+rVV10 single point with electric field gradients (74 atoms, 72 k-points): 63 s on 16 vCPUs (Intel Xeon).", "r²SCAN+rVV10 single point (74 atoms, 72 k-points): 80 s on 16 vCPUs (Intel Xeon).", "Together these used 38 vCPU-minutes."]}}